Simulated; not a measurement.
{"fragment": "Ta((CH3)3CN)(CH3NCH2)(N(CH3)2)2", "formula": "TaC10H26N4", "face": "Al₃Ta(110)", "about": "Part of a network of reactions for the thermal atomic layer deposition of Al3Ta on itself. The slab was cut from the crystal at rev-vdW-DF2's lattice (a = 3.846, c = 8.550 Å), and is 8.1 Å thick, with its lowest 57% of atoms held and Al outermost. In rev-vdW-DF2 it had the lowest surface energy of 23 endings of 9 low-index faces that aren't polar, each in its smallest cell, at chemical potentials midway between those of the film's equilibria with its two neighbouring solids. In rev-vdW-DF2's tests of this slab with Cl, CO and an adatom, a finer k-mesh than the energies' moved an energy of adsorption by up to 0.01 eV (0.7%), a wider cell (where the site was the same) by 0.01 eV (0.6%), and more held layers by 0.04 eV (2.3%), where the percentages are of those energies' mean size.", "method": "Plane-wave PAW DFT. rev-vdW-DF2 made the structures and vibrations, from starts that learned potentials proposed, and r²SCAN+rVV10, optB88-vdW and RPBE are single points on those structures. optB88-vdW is close kin to rev-vdW-DF2, so their agreement shows little, and RPBE has no dispersion, so it binds large fragments too weakly. A star marks what is adsorbed. Each fragment is alone in its cell on a clean face, where a film that grows is crowded and rough. Energies are electronic, with no zero-point energy unless they say so. The slab is Al88Ta24, with its lowest 64 atoms held, in a cell of 1.86 nm² by 27.5 Å, with a dipole correction. Its k-mesh is 2×2 shifted for structures and 3×3 shifted for energies, which are extrapolated from a Gaussian smearing of 0.2 eV. Each energy had a search for lower electronic states. rev-vdW-DF2's also tested for a magnet, and the other methods have spin only where it found one. Free molecules and solids were relaxed in rev-vdW-DF2 too, in cells and meshes of their own, and each method has one cutoff for them and the slab. Atoms count as bonded within 1.22 times the sum of their covalent radii plus 0.1 Å, and hollows of different stacking aren't told apart. Wavenumbers are with the slab held still, so by the reduced mass the stretch of a bond to one of its atoms is too low, by up to about half where that atom is much the lighter.", "search": "The learned potential PET-MAD relaxed 112 starts, which were made by docking it at random sites. It then tried 96 changes to the lowest. Another learned potential relaxed 144 more starts. DFT relaxed 4 of the proposed structures.", "known_errors": ["Against 9 binding energies of H, O and small molecules on Ru, Rh and Ir, derived from measurements, the mean absolute error was 0.33 eV (29% of the mean size) in rev-vdW-DF2, 0.49 (43%) in r²SCAN+rVV10, 0.33 (29%) in optB88-vdW and 0.29 (25%) in RPBE. In rev-vdW-DF2, all of them were too strong. RPBE's error is mostly that of NH₃ and two alkanes, which it binds too weakly or not at all. In rev-vdW-DF2, 7 differences between them of over 0.2 eV (0.61 on average) were 25% off, and 100% had the right sign. So rev-vdW-DF2 missed our pass mark (0.2 eV and 25%, with differences under 50% off and 85% right in sign). Trends between faces are barely tested. No measured case had a halogen, a precursor or a large ligand, or was on Mo or a compound.", "In all 26 whole reactions that were checked against tabulated enthalpies (of metal halides, carbonyls and RuO₄), all four methods put the way from the gaseous precursor to the film too far uphill, by a mean 1.6 to 1.9 eV a molecule (47% to 57% of the mean size). Their spread doesn't show this error, and how it's shared among the steps is unknown.", "A random 75 early fragments were searched again, about three times as hard and from another seed. In rev-vdW-DF2 that found a state over 0.1 eV lower (3% of a mean formation energy) in 6 of them, by at most 0.8 eV. The larger ones among them had had about 50 to 65 starts on PET-MAD, where later ones have 112."], "first_starts_that_became_something_else_on_PET-MAD": {"Ta((CH3)3CN)(CH3NCH2)(N(CH3)2)* + N(CH3)2*": 15, "Ta((CH3)3CN)(N(CH3)2)2* + CH3NCH2*": 1}, "formation_energy_eV": {"reaction": "Ta(solid) + 10 CH4(g) + 4 NH3(g) → Ta((CH3)3CN)(CH3NCH2)(N(CH3)2)2* + 13 H2(g)", "rev-vdW-DF2": 5.18, "r²SCAN+rVV10": 6.12, "optB88-vdW": 4.68, "RPBE": 10.24, "range": "5.56 eV, 85% of their mean size (1.44 eV without RPBE)", "signs": "agree"}, "in_rev-vdW-DF2": {"bonded": "Ta to 4 Al and 1 Ta; C to 1 Al; N to 1 Al (×3)", "bonds_to_the_slab_Å": {"Ta1–Al(s)": [2.91, 3.03, 3.06, 3.11], "Ta1–Ta(s)": [2.99], "C2–Al(s)": [2.09], "N23–Al(s)": [1.99], "N28–Al(s)": [1.98], "N37–Al(s)": [1.99]}, "own_bonds_Å": {"Ta1–C2": 2.75, "Ta1–N5": 1.99, "C2–N5": 1.44, "N5–C6": 1.44, "C10–C14": 1.54, "C14–C15": 1.54, "C14–C19": 1.55, "Ta1–N23": 1.94, "C14–N23": 1.5, "Ta1–N28": 2.31, "C24–N28": 1.47, "N28–C29": 1.47, "Ta1–N37": 2.31, "C33–N37": 1.48, "N37–C38": 1.47}, "bader_charge_e": -2.06, "bader_charges_e": {"Ta1": 1.8, "C2": -0.29, "N5": -1.14, "C6": 0.36, "C10": 0.02, "C14": 0.36, "C15": 0.01, "C19": 0.01, "N23": -1.46, "C24": 0.3, "N28": -1.34, "C29": 0.3, "C33": 0.3, "N37": -1.34, "C38": 0.29}, "work_function_eV": {"clean": 4.01, "with_it": 3.39}, "d_band_centre_of_the_bonded_atoms_when_clean_eV": 0.47, "largest_move_of_a_slab_atom_Å": 0.25, "poses_and_their_eV_above_it_on_the_structures_mesh": [["Ta to 4 Al and 1 Ta; C to 1 Al; N to 1 Al (×3)", 0.0], ["Ta to 4 Al and 1 Ta; C to 1 Al; N to 1 Al (×3)", 0.38], ["Ta to 4 Al and 1 Ta; C to 1 Al; N to 1 Al (×3)", 0.44], ["Ta to 4 Al and 1 Ta; C to 1 Al; N to 1 Al (×4)", 0.45]], "structure_Å": "Ta1 0.00 0.00 1.80; C2 2.68 0.43 2.23; H3 3.43 -0.40 2.28; H4 3.24 1.32 2.58; N5 1.54 0.14 3.06; C6 1.79 0.01 4.47; H7 2.56 -0.75 4.68; H8 0.87 -0.27 5.01; H9 2.16 0.97 4.89; C10 -2.07 -0.21 4.57; H11 -1.55 0.77 4.60; H12 -2.74 -0.27 5.44; H13 -1.31 -1.00 4.67; C14 -2.85 -0.38 3.26; C15 -3.94 0.71 3.18; H16 -3.55 1.73 3.08; H17 -4.55 0.68 4.10; H18 -4.63 0.51 2.35; C19 -3.63 -1.71 3.31; H20 -3.03 -2.54 3.68; H21 -4.03 -1.97 2.31; H22 -4.49 -1.60 3.98; N23 -1.89 -0.29 2.11; C24 -0.74 -3.15 2.71; H25 -0.78 -2.94 3.80; H26 -1.73 -3.00 2.28; H27 -0.47 -4.21 2.58; N28 0.25 -2.29 2.04; C29 1.57 -2.70 2.55; H30 1.65 -2.52 3.63; H31 1.72 -3.79 2.40; H32 2.39 -2.17 2.04; C33 0.95 2.99 2.88; H34 0.81 4.09 2.79; H35 1.96 2.76 2.54; H36 0.86 2.72 3.95; N37 -0.08 2.29 2.07; C38 -1.37 2.84 2.49; H39 -1.39 3.95 2.38; H40 -2.18 2.41 1.90; H41 -1.55 2.63 3.56; Ta(s) 0.12 0.01 -1.19; Al(s) 0.30 2.54 0.13; Al(s) -0.04 -2.50 0.10; Al(s) -2.33 -0.72 0.22; Al(s) 2.53 0.80 0.18"}, "run_times": ["a search for a fragment's poses with the learned potential PET-MAD (153 atoms): 1,443 s on 16 vCPUs (AMD EPYC).", "relaxations with a learned potential, and not DFT (153 atoms): 39 s on one shared H100.", "rev-vdW-DF2 relaxation of a slab, 5 runs (112 to 153 atoms): 74 to 1,428 s each on 16 vCPUs (AMD EPYC, Intel Xeon).", "rev-vdW-DF2 single point on a slab, with a search for lower electronic states, 2 runs (112 atoms): 42 to 577 s each on 16 vCPUs (AMD EPYC).", "r²SCAN+rVV10 single point on a slab, with a search for lower electronic states, 2 runs (112 to 153 atoms): 257 to 268 s each on 16 vCPUs (AMD EPYC).", "optB88-vdW single point on a slab, with a search for lower electronic states, 2 runs (112 to 153 atoms): 103 to 205 s each on 16 vCPUs (AMD EPYC).", "RPBE single point on a slab, with a search for lower electronic states, 2 runs (112 to 153 atoms): 89 to 187 s each on 16 vCPUs (Intel Xeon).", "a run of the DFT code that needed more memory (153 atoms): 274 s on 16 vCPUs (AMD EPYC).", "rev-vdW-DF2 single point on a slab, with a search for lower electronic states (153 atoms): 279 s on 32 vCPUs (AMD EPYC).", "rev-vdW-DF2 force constants of an adsorbate by finite differences in the DFT code, 7 runs (153 atoms): 780 to 5,729 s each on 16 vCPUs (AMD EPYC, Intel Xeon)."]}